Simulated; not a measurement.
{"formula": "Na3Ca2AmO6", "space_group": "C2/m", "property": "magnetic ground state among collinear orders", "method": {"name": "r²SCAN", "program": "dft", "known_error": "On compounds of Ce, Yb and the actinides in our tests, it told rightly whether a magnet has a net moment or is an antiferromagnet in 29 of 41, and gave moments to 30 of 43 that have no magnetic order."}, "notes": ["The moments are spins alone, and a site's is that within a sphere whose radius is about 0.4 of its atom's shortest bond.", "A label such as O1 counts that element's sites, in the structure's order.", "The values with spin–orbit coupling rest on a further run, with no atom moved and the spins started along c. All the others leave it out.", "Nearly all the compounds of Am from which the hull is built are copies of like elements' compounds, so a missing competing phase is likelier than usual.", "A partly filled 5f shell has several states in r²SCAN, and a calculation can end in one that is up to 0.1 eV per atom above the lowest, with another gap and another ranking of the magnetic orders. In our tests against measurement, r²SCAN bound trivalent americium too weakly, by about 0.8 eV for each Am atom, and tetravalent by 0.4. So it can make americium divalent where it really isn't.", "The moments on americium are the spins alone, without the orbital moment, which opposes the spin and is usually as large or larger. The real moments on americium, and their order, may be quite different, or they may vanish.", "r²SCAN puts the filled 5f levels of americium too high and the empty ones too low, so the real gap may be much wider than r²SCAN's, as it was by 1.5 to 2 eV in our tests of three dioxides.", "With spin–orbit coupling a gap in r²SCAN is usually too narrow, so it needn't be nearer the real one than the gap without."], "caution": "Some of these results are doubtful; see the notes after them.", "structure": {"cell": {"a": 5.871, "b": 10.167, "c": 5.814, "beta": 109.89}, "sites": [["Na", "2a", 0, 0, 0], ["Na", "4g", 0, 0.3336, 0], ["Ca", "4h", 0, 0.1669, 0.5], ["Am", "2d", 0, 0.5, 0.5], ["O", "4i", 0.2658, 0, 0.7123], ["O", "8j", 0.2264, 0.3464, 0.7186]], "relaxed_in": "r²SCAN", "starting_structure": "a guess, made by putting other elements into another crystal's structure, with its cell estimated from like compounds, by learned potentials and a fit to DFT's volumes"}, "values": {"magnetic_order": "ferromagnetic", "kind_of_order_is_decided_in_this_method": false, "net_moment_μB_per_formula_unit": 4.0, "magnetisation_T": 0.29, "site_moments_μB": {"Am": 4.02, "O1": -0.1, "O2": -0.09}, "with_spin_orbit": {"sizes_of_spin_moments_μB": {"Am": 3.8}, "net_spin_moment_μB_per_formula_unit": 3.87}, "without_it_on_the_same_k_points": {"sizes_of_spin_moments_μB": {"Am": 4.02}, "net_spin_moment_μB_per_formula_unit": 4.0}, "list_of_orders": [{"order": "parallel spins", "energy_meV_per_magnetic_atom": 0}, {"order": "spins opposed in all of the Am–Am pairs at 5.81 Å, none at 5.87 Å and all at 6.71 Å", "energy_meV_per_magnetic_atom": 0.1}, {"order": "spins opposed in none of the Am–Am pairs at 5.81 Å, 2/3 at 5.87 Å and all at 6.71 Å", "energy_meV_per_magnetic_atom": 0.7}, {"order": "spins opposed in none of the Am–Am pairs at 5.81 Å, 2/3 at 5.87 Å and none at 6.71 Å", "energy_meV_per_magnetic_atom": 0.9}]}, "ground_state": {"method": "r²SCAN", "program": "dft", "energy_above_hull_meV_per_atom": 0}, "notes_on_the_results": {"notes": ["By their coarse meshes of k-points, the list's energies can be several meV off.", "The magnetic order is undecided, since the lowest states are too close to rank with confidence. One of them has opposed spins and no net moment, and the values are for another.", "This is the lowest state found from six collinear starts. The list's distances and energies, per Am, are from rougher runs with fewer k-points, on the structure relaxed from parallel spins. With the full k-points, and relaxed only where that promised a gain, the best other state lies 0.1 meV per Am higher. The gap depends on the order: in r²SCAN and on the same k-points, another state, with opposed spins and no net moment, has a gap that is 0.11 eV wider. In the rougher runs, an opposed order at +1.0 meV per Am has a gap in r²SCAN that is 0.17 eV wider than parallel spins'. The list leaves out further states, from +1.0 up."]}}